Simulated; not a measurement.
{"formula": "PbAlO(BO3)", "space_group": "Pnma", "property": "relaxed structure and ground state", "method": {"name": "B3LYP", "program": "dft", "in_general": "The crystal is relaxed with density functional theory in a plane-wave PAW code, using B3LYP, a hybrid functional that was fitted to molecules, with a fifth of exact exchange, with spin. DFT starts from a learned potential's guess (PET-MAD or PET-OMat) where that lies near the starting structure, and from the starting structure too where the guess goes far. A few collinear magnetic orders are tried wherever a moment survives, and the relaxation keeps the starting symmetry unless such an order lowers it. All this is at 0 K, for perfectly ordered crystals, without zero-point energy, spin–orbit coupling, a Hubbard U or long-range dispersion forces. Here r²SCAN relaxes each crystal first and searches its magnetic orders. B3LYP then relaxes it again on a coarser k-mesh, and its energy is corrected to the usual mesh by the change that r²SCAN shows between the two. In HSE06, where we tested it, that leaves an error of about 2 meV per atom in an insulator, and up to 20 in a metal. Where both functionals give a crystal no moments and a gap of over 0.15 eV, and r²SCAN shows that the coarser mesh displaces its structure, that is corrected in the same way.", "caveats": ["Spin–orbit coupling, which is left out, may narrow this gap. In our tests on 186 insulators with lead, pooled over methods from PBE and r²SCAN to hybrids and G₀W₀, it took 0.3 eV off the gap in the median, and up to 1.4."]}, "structure": {"cell": {"a": 7.235, "b": 5.805, "c": 8.059}, "sites": [["Pb", "4c", 0.0831, 0.25, 0.3606], ["Al", "4a", 0, 0, 0], ["B", "4c", 0.2704, 0.25, 0.7557], ["O", "4c", 0.1621, 0.25, 0.8959], ["O", "4c", 0.4089, 0.25, 0.3889], ["O", "8d", 0.1722, 0.5461, 0.1836]], "relaxed_in": "B3LYP", "starting_structure": "a measured one from the Crystallography Open Database", "before_relaxation": {"space_group": "Pnma", "cell": {"a": 6.921, "b": 5.713, "c": 8.021}, "sites": [["Pb", "4c", 0.0623, 0.25, 0.3619], ["Al", "4a", 0, 0, 0], ["B", "4c", 0.2701, 0.25, 0.7585], ["O", "4c", 0.1669, 0.25, 0.9039], ["O", "4c", 0.4002, 0.25, 0.3885], ["O", "8d", 0.1722, 0.5436, 0.1844]]}}, "values": {"volume_Å3_per_atom": 12.09, "density_g_per_cm3": 6.06, "formation_energy_eV_per_atom": -2.56, "band_gap_eV": 4.71, "least_direct_gap_eV": 4.85, "magnetic_order": "none"}, "measured": ["Measured at an unlisted temperature: a = 6.921 Å, b = 5.713 Å and c = 8.021 Å (Park et al., Solid State Sciences 5, 565, 2003; COD 1533961). The relaxed volume is 6.7% larger. In the measured cell, the relaxed fractional coordinates put every atom within 0.15 Å of its measured place."], "notes_on_the_results": {"notes": ["Relaxed PbAlO(BO₃): space group Pnma, 28 atoms in the primitive cell, 12.09 Å³ per atom, 6.06 g/cm³", "Neighbours: Pb has 4 O (2 at 2.33 and 2 at 2.37 Å) [PbO₄, all to one side, with angles of 68, 77, 95 and 128°]. Al has 6 O (2 at 1.83, 2 at 1.95 and 2 at 2.05 Å) [AlO₆ octahedron, uneven bonds, angles 81 to 99°]. B has 3 O at 1.38 Å. O1 has 1 B at 1.38 Å and 2 Al at 2.05 Å. O2 has 2 Al at 1.83 Å (105° apart) and 2 Pb at 2.37 Å. O3 has 1 B at 1.38 Å, 1 Al at 1.95 Å (B–O–Al 129°) and 1 Pb at 2.33 Å. The shortest Al–Al distance is 2.90 Å, Pb–Al 3.30 Å and Pb–Pb 3.86 Å.", "Formation energy: −2.560 eV per atom, from fcc Pb (space group Fm-3m), fcc Al (space group Fm-3m), α-rhombohedral B (space group R-3m) and O₂ molecules.", "Magnetism: no moments.", "r²SCAN had relaxed the crystal to 11.60 Å³ per atom.", "Band gap (B3LYP): 4.71 eV, indirect, from Γ to a point near k = (0, 0.27, 0.25). The least direct gap is 4.85 eV, at a point near k = (0, 0.14, 0). Spin–orbit coupling, which is left out, may narrow this gap. In our tests on 186 insulators with lead, pooled over methods from PBE and r²SCAN to hybrids and G₀W₀, it took 0.3 eV off the gap in the median, and up to 1.4. On this structure r²SCAN's gap is 3.62 eV, and its least direct gap is 3.77 eV. Here k is in the reciprocal axes of the conventional cell."]}, "run_times": {"this_calculation": ["r²SCAN single point, 3 runs (28 atoms): from 9 s (12 k-points) to 23 s (120 k-points) on 4 vCPUs, summing to 50 s.", "r²SCAN single point (28 atoms, 120 k-points): 7 s on 16 vCPUs (AMD EPYC).", "r²SCAN relaxation (28 atoms, 36 k-points, 6 steps): 18 s on 4 vCPUs (Intel Xeon 6975P-C).", "B3LYP relaxation (28 atoms, 12 k-points, 8 steps): 61 s on 16 vCPUs (Intel Xeon).", "r²SCAN single point with band energies, 2 runs (28 atoms, 36 k-points): 7 s (bands at 56 k-points) and 7 s (bands at 21 k-points) on 16 vCPUs.", "B3LYP single point with band energies (28 atoms, 16 k-points, bands at 2 k-points): 36 s on 16 vCPUs (Intel Xeon).", "Together these used 36 vCPU-minutes."]}}